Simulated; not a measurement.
{"formula": "ErPdBi", "space_group": "F-43m", "property": "relaxed structure and ground state", "method": {"name": "RPBE", "program": "our DFT code", "in_general": "The crystal is relaxed with density functional theory in our DFT code, a plane-wave PAW code, using RPBE, a GGA functional, with spin. DFT starts from a learned potential's guess (PET-MAD or PET-OMat) where that lies near the starting structure, and from the starting structure too where the guess goes far. A few collinear magnetic orders are tried wherever a moment survives, and the relaxation keeps the starting symmetry unless such an order lowers it. All this is at 0 K, for perfectly ordered crystals, without zero-point energy, spin–orbit coupling, a Hubbard U or long-range dispersion forces.", "caveats": ["Holding 4f in the core can leave false steps in formation energy against La and Lu, which keep it in the valence. We haven't measured them in RPBE. A frozen 4f shell overstates the lanthanides' contraction. In our r²SCAN tests against measured cells, insulators' volumes were typically 2% too large with Pr or Nd and 1 to 2% too small with Dy to Tm, against 0.5% too large with Y, La or Lu.", "Our PAW files hold the 4f electrons of Er in the core, as those of a trivalent ion, so its 4f moments and levels are left out unless a method treats that shell by name."]}, "notes": ["Er is calculated as trivalent, with its 4f electrons held in the core, so their moment and levels are left out. Its PAW file is pslibrary's, regenerated by Quantum ESPRESSO 7.5's atomic code with an added f projector that was set by agreement with VASP.", "Holding 4f in the core can leave false steps in formation energy against La and Lu, which keep it in the valence. We haven't measured them in RPBE. A frozen 4f shell overstates the lanthanides' contraction. In our r²SCAN tests against measured cells, insulators' volumes were typically 2% too large with Pr or Nd and 1 to 2% too small with Dy to Tm, against 0.5% too large with Y, La or Lu."], "values": {"volume_Å3_per_atom": 25.7, "density_g_per_cm3": 10.39, "formation_energy_eV_per_atom": -0.899, "band_gap_eV": 0.0, "magnetic_order_without_4f_moments": "none"}, "structure": {"cell": {"a": 6.756}, "sites": [["Er", "4a", 0, 0, 0], ["Pd", "4c", 0.25, 0.25, 0.25], ["Bi", "4b", 0.5, 0.5, 0.5]], "relaxed_in": "RPBE", "starting_structure": "a calculated one from the Materials Project", "before_relaxation": {"space_group": "F-43m", "cell": {"a": 6.642}, "sites": [["Er", "4a", 0, 0, 0], ["Pd", "4c", 0.25, 0.25, 0.25], ["Bi", "4b", 0.5, 0.5, 0.5]]}}, "notes_on_the_results": {"notes": ["Relaxed ErPdBi: space group F-43m, 3 atoms in the primitive cell, 25.70 Å³ per atom, 10.39 g/cm³", "Neighbours: Er has 4 Pd at 2.93 Å and 6 Bi at 3.38 Å. Pd has 4 Er at 2.93 Å and 4 Bi at 2.93 Å. Bi has 4 Pd at 2.93 Å and 6 Er at 3.38 Å.", "Formation energy: −0.899 eV per atom, from hcp Er (space group P6_3/mmc), fcc Pd (space group Fm-3m, ferromagnetic in RPBE, unlike the real metal) and rhombohedral Bi (space group R-3m).", "Magnetism: no moments. No lower state came from starting with parallel spins. Er's 4f moment is left out, since its 4f electrons are held in the core.", "Band gap (RPBE): none, or under 0.05 eV, as the valence and conduction bands touch or nearly do. The density of states at the Fermi level, averaged over about 0.1 eV, is 0.03 per eV per atom."]}, "run_times": {"this_calculation": ["The learned potential PET-OMat, first guess at the structure, which DFT may not use (3 atoms): 15 s on 4 vCPUs (AMD EPYC).", "Our DFT code, RPBE single point, 4 runs (3 atoms): from 2 s (432 k-points, light settings) to 5 s (432 k-points, spin-polarised, light settings) on 4 vCPUs (Intel Xeon), summing to 14 s.", "Our DFT code, RPBE relaxation, 2 runs (3 atoms): 14 s (8×8×8 k-mesh, 5 steps) and 29 s (14×14×14 k-mesh, 4 steps) on 4 vCPUs (Intel Xeon).", "Our DFT code, RPBE single point with band energies, 4 runs (3 atoms, 8×8×8 k-mesh): from 3 s (bands at 7 k-points) to 12 s (bands at 299 k-points) on 4 vCPUs (Intel Xeon), summing to 25 s.", "Together these used 6.5 vCPU-minutes."]}}